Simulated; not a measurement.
{"formula": "Os2Si3", "space_group": "Pbcn", "property": "point defect", "of": {"defect": "N on Si's site", "site": ["Si", "8d", 0.1324, 0.3965, 0.397]}, "method": {"name": "HSE06 supercell at one k-point, with the atoms held where r²SCAN left them after a search in PBEsol, and corrected for its size", "program": "VASP 6.6.1, with our DFT code for the band gap and the permittivities, our DFT code for the step to the valence-band top, and pydefect 0.10.1 for the correction", "known_error": "Twenty donors' levels were 0.13 eV from measured ones on average, but the eight deeper than 0.1 eV were 0.3 off and the worst 1.2. Any check of this hybrid's levels against measurement, here or in the notes, used r²SCAN's step from the supercell's highest filled level to the valence-band top. None was repeated with the hybrid's own step, which is used here. That step is calculated in our DFT code, and is taken to be the same in VASP."}, "notes": ["Only the nearest neighbours are listed, so longer bonds may be left out.", "The remaining notes are on the crystal's structure and ground state.", "In an intermetallic compound, boride, carbide or silicide of a transition metal, the gap in r²SCAN can be too wide as well as too narrow."], "caution": "Some of these results are doubtful; see the notes after them.", "structure": {"cell": {"a": 11.188, "b": 8.963, "c": 5.591}, "sites": [["Os", "4c", 0, 0.0374, 0.25], ["Os", "4c", 0, 0.577, 0.25], ["Os", "8d", 0.2449, 0.1871, 0.2377], ["Si", "8d", 0.0742, 0.2048, 0.9427], ["Si", "8d", 0.1324, 0.3965, 0.397], ["Si", "8d", 0.1804, 0.0636, 0.5895]], "relaxed_in": "r²SCAN", "starting_structure": "a calculated one from the Materials Project"}, "values": {"host_band_gap_eV": 1.42, "stable_charges": [1, 0, -1, -3], "transition_levels": [{"charges": "+1/0", "above_valence_band_eV": 0.68, "below_conduction_band_eV": 0.74}, {"charges": "0/-1", "above_valence_band_eV": 0.81, "below_conduction_band_eV": 0.62}, {"charges": "-1/-3", "above_valence_band_eV": 0.88, "below_conduction_band_eV": 0.55}]}, "ground_state": {"method": "r²SCAN", "program": "our DFT code", "energy_above_hull_meV_per_atom": 0, "magnetic_order": "none"}, "notes_on_the_results": {"notes": ["Charges from +1 to −3 were calculated, in a supercell of 80 atoms whose images lie 10.6 Å apart. There, at one mean-value k-point, away from Γ, VASP relaxed 24 defect structures with PBEsol, and then, with r²SCAN, the best at each charge that the defect held. A relaxation stops, often at its first step in the second functional, once it is predicted to gain under 4 meV more in the first or 8 meV in the second, and that gain is counted. One that runs out of steps may have up to 50 meV left. The size correction (after Kumagai and Oba) uses a static permittivity of 43 to 65 by axis. Of three sites it is on the one that is lowest at a charge of +1, by 0.02 and 0.37 eV in PBEsol. Its other charges were started only there, and on another site its levels may differ.", "VASP then ran HSE06 on six of the defect's structures and on the perfect cell, with the atoms held. Those are the states that were stable in r²SCAN or might become so, and the hybrid hasn't tested any other charge. The valence-band top is the perfect cell's highest level, moved by HSE06's own step from its k-point to the true top, and the gap of 1.4 eV is HSE06's by our DFT code. These values leave out spin–orbit coupling, which narrows the ground state's gap by 0.09 eV. The step from the perfect cell's highest filled level to the valence-band top is 0.30 eV, by two HSE06 runs in our DFT code on r²SCAN's structures: the perfect supercell at its one k-point, and the crystal's own cell on a k-mesh. Having only one k-point shifts that level, usually downwards through the exact exchange, and counting the step from it cancels that error.", "As the Fermi level rises through the gap, the defect's charge goes from +1 to 0, then −1, then −3. (+1/0) lies 0.68 eV above the valence-band top and 0.74 eV below the conduction-band bottom. (0/−1) lies 0.81 eV above the valence-band top and 0.62 eV below the conduction-band bottom. (−1/−3) lies 0.88 eV above the valence-band top and 0.55 eV below the conduction-band bottom. It takes more than one electron at once (negative U), and there the charge −2 lies 0.11 eV higher.", "Counting from the valence-band top, the study from r²SCAN's energies, in the same gap, has (+1/0) at 0.84 eV; (0/−1) at 0.93 eV; (−1/−3) at 0.99 eV.", "At a charge of +1, it has 4 Os at 2.13 to 2.32 Å and 1 Si at 2.94 Å, where Si had 4 Os at 2.34 to 2.48 Å and 2 Si at 2.73 to 2.79 Å (of which 1 Si is now 2.97 Å away), and lies 0.3 Å off the site. At a charge of 0, with one unpaired electron and 65% of the atoms' spin on one N, it has 3 Os at 2.07 to 2.25 Å, where Si had 4 Os at 2.34 to 2.48 Å and 2 Si at 2.73 to 2.79 Å (of which 1 Os is now 2.73 Å away and 2 Si are now 2.93 to 3.12 Å away), and lies 0.4 Å off the site. At a charge of −1, it has 1 Si at 1.84 Å and 3 Os at 2.14 to 2.48 Å, where Si had 4 Os at 2.34 to 2.48 Å and 2 Si at 2.73 to 2.79 Å (of which 1 Os is now 3.04 Å away and 2 Si are now 3.29 to 3.57 Å away), and lies 0.9 Å off the site. At a charge of −3, it has 2 Si at 1.80 to 1.89 Å and 2 Os at 2.11 Å, where Si had 4 Os at 2.34 to 2.48 Å and 2 Si at 2.73 to 2.79 Å (of which 3 Os are now 3.03 to 3.30 Å away), and lies 1.2 Å off the site.", "The charge 0 is stable by only 0.07 eV, which is within this method's error, so it may not be stable at all.", "The remaining notes are on the crystal's structure and ground state.", "Learned potentials relaxed some other structures of this formula and put them higher, and DFT didn't calculate them, so one may still be lower."]}, "run_times": {"this_property": ["Our DFT code, r²SCAN single point (40 atoms, 16 k-points): 29 s on 4 vCPUs (Intel Xeon).", "Our DFT code, HSE06 single point with band energies (40 atoms, 45 k-points, bands at 2 k-points): 3.7 min on 32 vCPUs (AMD EPYC).", "Our DFT code, r²SCAN single point with band energies (40 atoms, 32 k-points, bands at 4 k-points): 13 s on 16 vCPUs (Intel Xeon).", "Our DFT code, r²SCAN DFPT Γ-point phonons, permittivity and Born charges with their ground state (40 atoms, 54 k-points, 200-point k-mesh for the density and further k-points of its own for the field's response): 5.1 min on 16 vCPUs (AMD EPYC).", "pydefect, finite-size charge corrections, 44 runs: 1 to 4 s each on 4 vCPUs, summing to 97 s.", "Our DFT code, HSE06 single point of the perfect supercell for the step to the valence-band top (80 atoms, 1 k-point): 19 s on 16 vCPUs (Intel Xeon).", "Our DFT code, HSE06 single point with band edges for the step to the valence-band top (40 atoms, 45 k-points): 67 s on 16 vCPUs (Intel Xeon).", "Its runs, timed or not, include those on the perfect crystal, and the semilocal search for the defect's structures."]}}